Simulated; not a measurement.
{"formula": "K2ThF6", "space_group": "Immm", "property": "orbital make-up of the electronic states", "method": {"name": "r²SCAN, with Löwdin's projections of the states", "program": "our DFT code", "known_error": "In our tests on 61 crystals, our DFT code and VASP agreed within 0.05 eV on a centre and 1 point on a share nine times in ten, but another choice of orbitals often changes a share by 10 to 60% of itself, and typically moves a centre by 0.1 eV, or by 0.3 for an early metal's d and 0.7 for a metal's p."}, "notes": ["Our DFT code projects the states on free atoms' orbitals, made orthogonal by Löwdin's method, and our own script averages over energy, so counts and shares are approximate.", "A shell's centre is the mean energy of the middle 80% of its filled states, over all its element's atoms, and its marks are the means around their 10% and 90% points. Its count includes its share of the bonds, so a formally empty shell has one too.", "What a shell has below the lowest energy that is counted, as in the 2s bands of N, O and F, is left out, so its count can be short.", "Energies are from the valence-band top, and states are counted down to −12 eV, or −17 for K 3p. A shell may have gaps between its marks, so its centre is a mean and needn't be a level. Weight in a distant band can pull a mark far out, and the centre too.", "The shares of the highest filled and the lowest empty state are means over any states that are degenerate with them. Those within 0.3 eV can differ, since a flatter band nearby can outweigh that state.", "In reality the 5f states of Th are much changed by spin–orbit coupling and by correlation, which are left out, so their figures are only a rough guide.", "The rest of the states lies in shells that aren't named, such as most elements' outer s, or in no orbital, as between the atoms. Most metals' empty p shells aren't projected on, so their neighbours' counts and shares take in part of that weight.", "The d shell of Th is wide enough to take in part of the neighbours' states, so its weight in the filled states can be too high.", "The f shell of Th is empty in the free atom, so its count is mixed in from other states, and its weight in the filled states depends much on the projection.", "r²SCAN puts the empty f levels of Th too low, so their share of the lowest empty states can be too high.", "These states are calculated without spin–orbit coupling, which would split Th 5f and Th 6d.", "The remaining notes are on the crystal's structure and ground state.", "The gap of a halide in r²SCAN is typically 25 to 35% too narrow, by our tests.", "With spin–orbit coupling a gap in r²SCAN is usually too narrow, so it needn't be nearer the real one than the gap without."], "values": {"filled_shells": {"K 3p": {"electrons_per_atom": 6.0, "centre_eV": -8.86, "lower_mark_eV": -8.9, "upper_mark_eV": -8.8}, "Th 6d": {"electrons_per_atom": 1.1, "centre_eV": -2.02, "lower_mark_eV": -2.6, "upper_mark_eV": -1.1}, "Th 5f": {"electrons_per_atom": 0.6, "centre_eV": -0.98, "lower_mark_eV": -1.9, "upper_mark_eV": -0.2}, "F 2p": {"electrons_per_atom": 5.6, "centre_eV": -0.97, "lower_mark_eV": -2.2, "upper_mark_eV": -0.2}}, "shares_within_0.3_eV_of_the_valence_band_top_percent": {"F 2p": 95, "Th 5f": 1, "the rest": 4}, "shares_within_0.3_eV_of_the_conduction_band_bottom_percent": {"Th 5f": 95, "F 2p": 1, "Th 6d": 1, "the rest": 2}, "shares_of_the_highest_filled_state_percent": {"F 2p": 90, "Th 5f": 3, "the rest": 7}, "shares_of_the_lowest_empty_state_percent": {"Th 5f": 96, "F 2p": 1, "the rest": 3}}, "structure": {"cell": {"a": 4.157, "b": 6.093, "c": 12.508}, "sites": [["K", "4i", 0, 0, 0.3298], ["Th", "2a", 0, 0, 0], ["F", "4h", 0, 0.2934, 0.5], ["F", "8l", 0, 0.2275, 0.1435]], "relaxed_in": "r²SCAN", "starting_structure": "a calculated one from the Alexandria database"}, "ground_state": {"method": "r²SCAN", "program": "our DFT code", "energy_above_hull_meV_per_atom": 19, "magnetic_order": "none"}, "notes_on_the_results": {"notes": ["The highest energy at which K 3p holds most of the states is −8.75 eV, and the next band begins 5.95 eV above that.", "The remaining notes are on the crystal's structure and ground state.", "The crystal lies 19 meV per atom above another structure of this formula, one from the Materials Project in space group P-62m."]}, "run_times": {"this_property": ["Our DFT code, r²SCAN single point with density of states (9 atoms, 7×7×7 k-mesh, 14×14×14 k-mesh for the density of states): 34 s on 16 vCPUs (Intel Xeon)."]}}